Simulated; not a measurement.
{"formula": "Sr3MgCoO6", "space_group": "C2/c", "property": "electronic permittivity and Born charges", "method": {"name": "HSE06 perturbation theory, with the ions held, on the structure from r²SCAN+U (U = 2.3 eV on Co), in its magnetic order", "program": "dft", "known_error": "In our tests of HSE06 on 15 magnetic insulators, beside four in which it gave no value or didn't finish, the electronic permittivity was typically 6% from the measured one, and no crystal's mean error was much over 10%, except in two compounds of Eu, whose values were 20 and 51% too high."}, "notes": ["The indices and the reflectance, at normal incidence, hold well below the gap and above the vibrations, and the polarisability is by Clausius and Mossotti's relation. A single permittivity is a mean over directions, and the single index and the reflectance follow from the mean electronic permittivity. The principal indices are listed lowest first, and the birefringence is their spread.", "Tensors have x along a and y in the plane of a and b, and a Born tensor is that of the atom at its site's listed position, with a row for each direction of the field. An element's sites are numbered in the structure's order.", "The structure's stability wasn't tested in HSE06.", "The remaining notes are on the crystal's structure and ground state.", "The crystal's structure is within 0.1 Å of space group R-3c.", "In our tests on oxides, the gap in r²SCAN with a U missed measured ones by 0.5 eV on average, and was about as often too wide as too narrow.", "r²SCAN+U can choose the wrong magnetic order, or give one to a crystal that really has none.", "With a U, an order of the d orbitals can distort a crystal far more than it really does."], "caution": "The crystal's structure or ground state is in some doubt; see the notes after the results.", "values": {"electronic_permittivity": 4.24, "refractive_index": 2.06, "principal_refractive_indices": [2.043, 2.046, 2.088], "birefringence": 0.045, "reflectance_below_the_gap": 0.12, "electronic_polarisability_Å3_per_formula_unit": 17.5, "electronic_permittivity_tensor": [[4.3, 0, 0.09], [0, 4.19, 0], [0.09, 0, 4.24]], "born_charges_e": [{"site": "Sr1", "mean": 2.62, "tensor": [[2.92, 0, -0.43], [0, 2.67, 0], [-0.44, 0, 2.28]]}, {"site": "Sr2", "mean": 2.63, "tensor": [[2.22, 0.21, -0.19], [0.22, 2.89, 0.34], [-0.18, 0.3, 2.77]]}, {"site": "Mg", "mean": 1.85, "tensor": [[2.41, 0, 0.93], [0, 1.21, 0], [0.92, 0, 1.92]]}, {"site": "Co", "mean": 2.84, "tensor": [[3.16, 0.02, 0.1], [0.04, 2.75, 0.06], [0.15, 0.1, 2.61]]}, {"site": "O1", "mean": -2.1, "tensor": [[-2.84, 0.75, 0.34], [0.57, -1.9, -0.08], [0.11, -0.13, -1.57]]}, {"site": "O2", "mean": -2.1, "tensor": [[-2.03, -0.74, -0.26], [-0.61, -2.58, -0.33], [-0.27, -0.56, -1.69]]}, {"site": "O3", "mean": -2.08, "tensor": [[-1.59, 0.08, -0.18], [-0.09, -1.72, 0.52], [0.03, 0.49, -2.93]]}]}, "structure": {"cell": {"a": 9.005, "b": 9.539, "c": 6.595, "beta": 94.61}, "sites": [["Sr", "4e", 0, 0.1153, 0.25], ["Sr", "8f", 0.1832, 0.4325, 0.3844], ["Mg", "4e", 0, 0.7488, 0.25], ["Co", "4c", 0.25, 0.25, 0], ["O", "8f", 0.0681, 0.3442, 0.038], ["O", "8f", 0.13, 0.0935, 0.9116], ["O", "8f", 0.223, 0.3138, 0.722]], "relaxed_in": "r²SCAN+U (U = 2.3 eV on Co)", "starting_structure": "a guess, made by putting other elements into another crystal's structure, and relaxing or resizing it with learned potentials"}, "ground_state": {"method": "r²SCAN+U", "program": "dft", "energy_above_hull_meV_per_atom": 0, "magnetic_order": "ferromagnetic", "kind_of_order_is_decided_in_this_method": false}, "notes_on_the_results": {"notes": ["The remaining notes are on the crystal's structure and ground state.", "The crystal's relaxation began in space group R-3c with 22 atoms in the primitive cell, and didn't keep that symmetry.", "The magnetic order is undecided, since the lowest states are too close to rank with confidence.", "The gap depends on the order: in r²SCAN+U and on the same k-points, another state, with opposed spins and no net moment, has a gap that is 0.15 eV wider."]}, "run_times": {"this_property": ["HSE06 single point (22 atoms, 16 k-points, spin-polarised): 5.8 min on 16 vCPUs (Intel Xeon).", "HSE06 DFPT permittivity and Born charges with their ground state (22 atoms, 16 k-points, further k-points of its own for the field's response, spin-polarised): 7.4 min on 32 vCPUs (Intel Xeon).", "Together these used 5.5 vCPU-hours."]}}